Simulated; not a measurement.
{"formula": "In3GaO6", "space_group": "R-3", "property": "barrier to an ion's migration", "of": {"ion": "O", "charge": -2, "mechanism": "vacancy", "path": "the easiest"}, "method": {"name": "r²SCAN in a supercell, on paths from nudged elastic bands in the learned potential PET-MAD", "program": "The DFT code, with UPET 0.3.1 and ASE 3.30 for the paths", "known_error": "For doubly charged ions in crystals without moments we have compared only four barriers with measurements, which plain r²SCAN missed by 0.1 to 0.3 eV, three of them too low."}, "notes": ["The barrier is the least energy, above the lowest form of one isolated vacancy, at which the hops that were found join into an endless path. The energy to make the vacancy, its binding to other defects, and zero-point motion are left out.", "The supercell has 60 atoms and repeats every 8.9 Å, with the crystal's lattice held. The vacancy is made by removing O²⁻, against a uniform background charge, so no polaron goes with it.", "The potential's own figures and the neighbours at the saddle come from structures that the learned potential PET-MAD relaxed and DFT didn't. The potential was trained on r²SCAN, and has no notion of charge.", "An element's sites are numbered in the order in which the structure lists them.", "The search follows a limited number of forms and hops, and can miss a lower path.", "Fixed settings of the search for hops, unless a run says otherwise: BFGS relaxes the defect's forms to 0.015 eV/Å or for 150 steps, whichever comes first. Each hop is first relaxed halfway along, in up to 5 of the roomiest ways past the atoms in between. Only hops that may bear on a barrier, and a few more, get a band, by one of those ways. Another way gets one only if its middle lies below that band's top, so a lower way can be missed. A band starts with 5 to 9 images between its ends, and has springs of 1 eV/Å² and the improved tangent. FIRE moves it to 0.3 eV/Å or for 25 steps, and then, with its top image climbing and looser limits for the others, to 0.04 eV/Å or for 80 steps. A band that passes a resting place is split there. A top image that hasn't settled is then moved on its own, by BFGS. A hop is given up if its ends relax to other places, if over 0.12 eV/Å is left on its top image, or if an atom jumps over 2.2 Å between images. In a larger cell BFGS relaxes each form and saddle to 0.01 eV/Å or for 110 steps, with a saddle kept from moving along its band. Any band still running 120 minutes into the search is stopped, and so is any relaxation at 180 minutes.", "Fixed settings of DFT's correction of a hop: it takes up to 10 quasi-Newton steps, which start from the potential's force constants and move no atom over 0.2 Å. They end once the next is predicted to change the energy by under 0.02 eV, or 0.06 after the last that is allowed, and that change is added. A saddle whose first forces reach 0.15 eV/Å (rms) is also tested by a step off it, if any step is left.", "The remaining notes are on the crystal's structure and ground state.", "The gap of an oxide of Zn, Cd, In or tetravalent Sn in r²SCAN is often half the real one."], "caution": "Some of these results are doubtful; see the notes after them.", "values": {"barrier_eV": 0.89, "path_crosses_the_crystal": "in all three directions", "hops_calculated_in_DFT": [{"between": "O1 and O1", "length_Å": 2.98, "direction": "in the ab plane", "saddle_above_the_lowest_form_eV": 0.66}, {"between": "O1 and O2", "length_Å": 2.84, "saddle_above_the_lowest_form_eV": 0.81}, {"between": "O2 and O2", "length_Å": 2.92, "saddle_above_the_lowest_form_eV": 0.89}, {"between": "O1 and O1", "length_Å": 2.85, "saddle_above_the_lowest_form_eV": 0.91}], "energy_above_the_lowest_form_eV": {"O1": 0.0, "O2": 0.17}, "neighbours_of_the_moving_ion": {"at_the_limiting_saddle": "1 Ga at 1.86 Å and 4 In at 2.41 to 2.70 Å", "nearest_other_atom_there": "O at 2.65 Å", "nearest_Ga_there_had_they_not_moved": "1.80 Å", "nearest_Ga_when_it_is_on_its_lattice_site": "1 at 1.98 Å"}, "by_the_learned_potential_alone": {"barrier_without_size_correction_eV": 0.92, "energies_along_the_limiting_hop_without_size_correction_eV": [0.19, 0.44, 0.7, 0.92, 0.8, 0.51, 0.19], "limiting_hop_bows_by_Å": 0.5}}, "structure": {"cell": {"a": 8.94, "c": 10.578}, "sites": [["In", "18f", 0.0426, 0.2667, 0.2067], ["Ga", "3a", 0, 0, 0], ["Ga", "3b", 0, 0, 0.5], ["O", "18f", 0.0241, 0.2036, 0.4026], ["O", "18f", 0.0268, 0.185, 0.883]], "relaxed_in": "r²SCAN", "starting_structure": "a calculated one from the Alexandria database"}, "ground_state": {"method": "r²SCAN", "program": "dft", "energy_above_hull_meV_per_atom": 20, "magnetic_order": "none"}, "notes_on_the_results": {"notes": ["The barrier in all three directions came out 0.08 eV below that of the easiest path, which can't be so. The two calculations differ in their size corrections or in the hops that they took to DFT, and both are that unsure.", "As the potential relaxes it in this supercell, without DFT, the vacancy is lowest at O1. It is 0.19 eV higher at O2.", "For the lowest vacancy, the limiting saddle, the other form and 2 of the other saddles, DFT's energy is that of a structure which the potential relaxed and DFT didn't, since DFT's forces on it were already small. The path that was followed crosses the crystal in the ab plane. With other hops, which only the potential followed here and puts no higher than the limiting one, a path crosses the crystal in all three directions.", "The barrier isn't corrected for the strain between the defect and its periodic copies, which is often worth 0.1 eV. The potential's correction, from a cell of 180 atoms (13.8 Å), wasn't applied, since its energies shift there against each other by up to 0.17 eV, which for an anion's vacancy may come from a change of its charge in the potential, and not from strain.", "On the potential's vacancy and saddle, r²SCAN found forces of 0.08 eV/Å (rms), for which the change from relaxing, under 0.02 eV, was only estimated.", "Of 15 candidate hops, the potential has a finished band for 9. With no correction for the cell's size, it has the limiting hop's top at 0.92 eV. The lowest hops that this calculation left to the potential are one from O1 to O1, of 2.69 Å, with its top at 0.85 eV; one from O2 to O2, of 2.68 Å in the ab plane, at 1.14 eV; one from O1 to O2, of 3.09 Å along ⟨2 −1 2⟩, at 1.37 eV. Those with no finished band include one from O1 to O2, of 3.46 Å, whose roughly relaxed middle lies at 1.95 eV.", "Joining hops into one network in all three directions takes 0.81 eV with a size correction, by a calculation that rests partly on structures which only the potential relaxed.", "In the supercell the potential has 0.92 eV for the saddle that limits its own easiest path, and on the same structures, with no atom moved, a second potential, PET-OMat, has 0.62 eV."]}, "run_times": {"this_property": ["The learned potential PET-MAD, relaxations and nudged elastic bands for a vacancy's hops, then single points of the smaller cell in PET-OMat (59 atoms, at least 9 paths, minima and saddles relaxed again with 179 atoms): 3.4 min on 16 vCPUs (AMD EPYC).", "The learned potential PET-MAD, finite-difference Hessian to precondition DFT's steps, 6 runs (59 atoms): 33 to 42 s each on 4 vCPUs (AMD EPYC), summing to 3.8 min.", "r²SCAN single point, 7 runs (59 atoms, 1 k-point, charged cell): 13 to 16 s each on 4 vCPUs (AMD EPYC), summing to 1.7 min.", "Together these used 76 vCPU-minutes."]}}